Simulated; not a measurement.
{"formula": "CoNi2Pd", "space_group": "P4/mmm", "property": "orbital make-up of the electronic states", "method": {"name": "r²SCAN, with Löwdin's projections of the states", "program": "our DFT code", "known_error": "In our tests on 61 crystals, our DFT code and VASP agreed within 0.05 eV on a centre and 1 point on a share nine times in ten, but another choice of orbitals often changes a share by 10 to 60% of itself, and typically moves a centre by 0.1 eV, or by 0.3 for an early metal's d and 0.7 for a metal's p."}, "notes": ["Our DFT code projects the states on free atoms' orbitals, made orthogonal by Löwdin's method, and our own script averages over energy, so counts and shares are approximate.", "A shell's centre is the mean energy of the middle 80% of its filled states, over all its element's atoms, and its marks are the means around their 10% and 90% points. Its count includes its share of the bonds, so a formally empty shell has one too.", "Energies are from the Fermi level, and states are counted down to −12 eV. A shell may have gaps between its marks, so its centre is a mean and needn't be a level. Weight in a distant band can pull a mark far out, and the centre too.", "Densities of states are of both spins, and are converged to about 5%, except beside narrow peaks and in dips. Those at the Fermi level are averaged over about 0.1 eV, so beside a steep edge they take in its tail.", "The rest of the states lies in shells that aren't named, such as most elements' outer s, or in no orbital, as between the atoms. Most metals' empty p shells aren't projected on, so their neighbours' counts and shares take in part of that weight.", "The remaining notes are on the crystal's structure and ground state.", "r²SCAN puts the magnetic metals Cr, Fe and Co too low in energy beside many of their compounds, so one that has been made can seem unstable, most of all where that element is among its competing phases.", "r²SCAN can give a metal moments that are too large, or that the real one lacks, and can choose the wrong order."], "structure": {"cell": {"a": 2.586, "c": 7.031}, "sites": [["Co", "1a", 0, 0, 0], ["Ni", "2h", 0.5, 0.5, 0.2291], ["Pd", "1b", 0, 0, 0.5]], "relaxed_in": "r²SCAN", "starting_structure": "a calculated one from the Alexandria database"}, "values": {"filled_shells": {"Co 3d": {"electrons_per_atom": 7.7, "centre_eV": -3.1, "lower_mark_eV": -5.0, "upper_mark_eV": -0.9}, "Ni 3d": {"electrons_per_atom": 8.8, "centre_eV": -2.2, "lower_mark_eV": -4.2, "upper_mark_eV": -0.7}, "Pd 4d": {"electrons_per_atom": 9.3, "centre_eV": -3.25, "lower_mark_eV": -5.3, "upper_mark_eV": -0.9}}, "states_at_the_fermi_level_per_eV_per_atom": 0.89, "mean_states_per_eV_per_atom_in_ranges_from_the_fermi_level": {"−1.5 to 0 eV": 1.55, "−0.3 to 0 eV": 0.93, "0 to 0.3 eV": 1.0, "0 to 1.5 eV": 0.79}, "shares_at_the_fermi_level_percent": {"Ni 3d": 51, "Co 3d": 23, "Pd 4d": 14, "the rest": 11}, "states_at_the_fermi_level_per_eV_per_atom_of_its_element": {"Co 3d": 0.83, "Ni 3d": 0.91, "Pd 4d": 0.51}}, "ground_state": {"method": "r²SCAN", "program": "our DFT code", "energy_above_hull_meV_per_atom": 54, "magnetic_order": "ferromagnetic"}, "notes_on_the_results": {"notes": ["Within 1.5 eV of the Fermi level the density of states, per eV and atom and averaged over about 0.1 eV, is highest (2.29) at the lower end of that range. Within 1.5 eV of the Fermi level it is lowest (0.29) at the upper end of that range."]}, "run_times": {"this_property": ["Our DFT code, r²SCAN single point with density of states (4 atoms, 980 k-points, 6,250-point k-mesh for the density of states, spin-polarised): 71 s on 4 vCPUs (AMD EPYC)."]}}